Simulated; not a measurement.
{"formula": "ScCoIrB2", "space_group": "I-4m2", "property": "optical response and colour of a metal", "method": {"name": "r²SCAN", "program": "dft", "known_error": "In our tests on 21 metals, its reflectance near 633 nm missed the measured one by 4 percentage points in the median, but by 19 to 28 in copper, TiN and AuAl₂, and in an earlier test by 38 in VN."}, "notes": ["The spectrum is that of independent particles, without local fields or spin–orbit coupling. The free electrons' damping isn't calculated, but taken as 0.1 eV. The transitions between bands are smeared by 0.1 eV, and their lifetimes, which would smooth peaks and dips, are left out.", "A reflectance is a flat surface's at normal incidence, and the colour is that of its mirror reflection in daylight. They and ε are means over polarisations. The film is free-standing and has that mean ε, and the sunlight is AM1.5G. The sphere is far smaller than the wavelength, and a value for a range is a mean over photon energy. The dip is the lowest clear local minimum from 390 to 750 nm, and its place is only rough.", "The lowest plasmon is taken as the first energy at which ε₁ rises through zero with an ε₂ under 2, or under 5 if that zero is sharp. The strongest peak of energy loss can lie far higher. Over 8 eV ε₁ often grazes zero, so the plasmon can be many eV wide, and another zero could have counted. Its energy hasn't been tested against measurement.", "The remaining notes are on the crystal's structure and ground state.", "r²SCAN puts the magnetic metals Cr, Fe and Co too low in energy beside many of their compounds, so one that has been made can seem unstable, most of all where that element is among its competing phases."], "structure": {"cell": {"a": 3.624, "c": 8.56}, "sites": [["Sc", "2a", 0, 0, 0], ["Co", "2c", 0, 0.5, 0.25], ["Ir", "2d", 0, 0.5, 0.75], ["B", "4e", 0, 0, 0.3823]], "relaxed_in": "r²SCAN", "starting_structure": "a calculated one from the Open Quantum Materials Database"}, "values": {"unscreened_plasma_energy_of_free_electrons_eV": 5.15, "least_unscreened_plasma_energy_over_polarisations_eV": 4.5, "polarisation_of_plasmon_and_onset": "along c", "lowest_plasmon_eV": 19.76, "interband_onset_eV": null, "reflectance_percent": {"450 nm": 48, "550 nm": 53, "633 nm": 51, "650 nm": 51}, "permittivity_at_633_nm": {"ε1": 7.2, "ε2": 20}, "dip_in_reflectance": {"wavelength_nm": 740, "reflectance_percent": 48}, "interband_ε2": {"0.5 eV": 37, "0.75 eV": 33, "1 eV": 18, "1.25 eV": 15, "1.5 eV": 14, "2 eV": 20, "3 eV": 15, "5 eV": 8.5}, "colour_CIELAB": {"L*": 77, "a*": -2, "b*": 3, "C*": 4}, "sunlight_absorbed_by_an_opaque_piece_percent": 44, "daylight_through_a_10_nm_film_percent": 22, "width_of_hyperbolic_range_eV": 0.0, "absorption_of_a_small_sphere_in_water_um2_per_um3": {"400 to 700 nm": 14, "700 to 1350 nm": 6.8}, "mean_interband_ε2_from_800_to_2500_nm": 23}, "ground_state": {"method": "r²SCAN", "program": "dft", "energy_above_hull_meV_per_atom": 40, "magnetic_order": "none"}, "notes_on_the_results": {"notes": ["The free electrons' plasma energy is 5.15 eV (4.5 across c and 6.2 along c). The plasmon is given for light polarised along c, where the crystal conducts best. That polarisation's ε₁ first rises through zero at 2.34 eV, but with an ε₂ of 11 that is too damped to count as a plasmon. The lowest zero that is sharp, or has little loss, is the plasmon at 19.76 eV.", "Up to 8 eV, the mean ε₂ of the transitions between bands has local peaks of 43 at 0.6 eV and 22 at 2.2 eV. For light polarised along c, the ε₂ of the transitions between bands is already over 1 at 0.3 eV, the lowest energy that is looked at, so no onset is given. A clear window, in which it stays under 1 just above the plasmon, is looked for only where the plasmon lies under 5 eV.", "At 633 nm, by axis, ε is 12 + 23i across c and −1.6 + 13i along c.", "The absorption of a small sphere of it in water has no strong, clear peak between 0.5 and 5 eV, but rises to 48 μm² per μm³ by 5 eV. The sphere's plasmon needs ε₁ near −3.5 and a small ε₂.", "From 1.22 eV to 2.34 eV, ε₁ is negative for one polarisation and positive for another, and that is the widest of several such stretches. But to count as hyperbolic it has to be larger in size than ε₂ in both, and no such range is 0.05 eV wide. Within that stretch it comes nearest at 1.50 eV, where ε is 8.1 + 16i across c and −6.5 + 12i along c."]}, "run_times": {"this_property": ["r²SCAN single point with independent-particle optics (5 atoms, 1,125 k-points, 62 bands, k·p interpolation between the k-points): 52 s on 4 vCPUs (AMD EPYC)."]}}